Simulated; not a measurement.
{"material": "amorphous Ge₁₇Se₈₃", "nominal_atomic_percent": {"Ge": 17.0, "Se": 83.0}, "how_its_cells_were_made": "A learned potential (a NEP) cooled 6 melts of about 100 atoms (starting temperature 1200 K) at 0.7 K/ps, under 0.3 GPa, and another, PET-MAD, annealed them. VASP, in r²SCAN+rVV10 without spin, then relaxed each glass's atoms and volume at 0 K. The melts were cooled under a load, which was chosen to bring six trial glasses near their measured densities. So fast a quench leaves more disorder than a real glass has, and the composition may really crystallise or unmix.", "cell": "Number 4 of 6. One cell's values scatter about the glass's.", "atoms_in_the_cell": {"Ge": 17, "Se": 83}, "structure": {"method": "A learned potential's quench, last relaxed in r²SCAN+rVV10 by our DFT code.", "cubic_cell_side_angstrom": 14.687, "positions_angstrom": {"Ge": [[13.99, 3.51, 8.2], [9.73, 5.54, 2.34], [4.54, 5.26, 6.49], [4.23, 9.74, 10.47], [11.85, 13.09, 7.26], [13.54, 5.03, 5.26], [9.54, 4.97, 13.6], [9.92, 8.08, 10.9], [2.22, 5.61, 8.27], [14.2, 14.17, 4.74], [10.36, 2.33, 1.0], [7.62, 8.37, 2.52], [14.56, 7.15, 3.3], [0.38, 9.07, 0.53], [11.35, 10.43, 8.71], [11.3, 14.1, 2.85], [12.12, 2.75, 12.56]], "Se": [[0.26, 3.3, 6.04], [5.56, 12.26, 8.44], [9.9, 8.93, 2.88], [7.44, 6.09, 1.81], [1.82, 11.83, 8.97], [11.69, 10.88, 6.41], [7.02, 9.85, 0.75], [4.86, 2.53, 0.4], [11.36, 10.87, 12.51], [2.64, 12.62, 3.78], [5.63, 14.45, 12.93], [12.73, 12.48, 1.9], [14.52, 1.85, 9.82], [2.2, 7.1, 2.69], [2.22, 8.46, 10.31], [7.7, 6.36, 13.07], [1.22, 0.84, 13.28], [6.28, 12.39, 4.97], [4.52, 1.24, 11.47], [14.49, 7.05, 14.12], [13.94, 14.18, 7.1], [11.27, 0.68, 11.77], [12.55, 13.97, 13.15], [1.33, 10.99, 6.83], [6.4, 6.1, 7.72], [10.08, 3.32, 3.16], [10.39, 6.99, 4.09], [6.19, 12.91, 2.56], [8.18, 6.46, 10.76], [3.47, 6.46, 10.08], [3.52, 11.71, 11.64], [11.01, 6.04, 0.43], [1.86, 0.01, 4.51], [12.0, 7.07, 10.33], [0.21, 11.08, 14.01], [11.65, 12.63, 9.58], [7.98, 11.86, 1.58], [13.1, 8.96, 9.37], [2.68, 14.11, 14.58], [12.72, 1.09, 3.77], [4.97, 1.08, 5.71], [5.31, 4.46, 4.37], [5.66, 8.55, 11.92], [1.67, 6.24, 12.92], [3.43, 0.94, 1.5], [7.53, 10.49, 5.22], [3.34, 11.38, 5.66], [10.13, 14.46, 6.33], [3.67, 4.45, 0.94], [8.52, 2.99, 14.39], [3.85, 2.67, 4.24], [2.04, 14.22, 8.96], [14.67, 13.94, 12.12], [4.15, 8.83, 13.72], [9.92, 0.02, 1.02], [10.68, 4.41, 11.6], [2.78, 6.84, 6.31], [9.24, 9.52, 9.17], [7.2, 1.52, 5.33], [3.45, 3.62, 7.87], [13.37, 8.86, 2.21], [5.38, 9.9, 8.37], [13.8, 4.93, 2.91], [4.38, 11.16, 13.8], [13.64, 10.28, 12.16], [7.99, 2.75, 7.19], [10.04, 9.0, 13.08], [7.78, 12.83, 8.87], [4.24, 0.35, 9.33], [14.3, 3.26, 11.68], [13.73, 11.97, 3.96], [14.63, 5.68, 8.92], [7.88, 14.43, 12.25], [8.12, 5.01, 6.54], [14.13, 7.31, 5.63], [2.42, 9.23, 1.75], [8.11, 12.38, 11.17], [1.94, 4.2, 13.99], [12.56, 2.73, 0.19], [6.35, 8.56, 4.53], [11.44, 5.09, 6.44], [11.66, 3.26, 7.9], [9.74, 13.21, 4.42]]}}, "density": {"method": "The volume that VASP's r²SCAN+rVV10 gave after the learned potential's quench.", "known_error": "It was about 4% under the measured density in 32 chalcogenide glasses and films.", "g_per_cm3": 4.08}, "thermal_conductivity": {"method": "Calculated by the harmonic theory of Allen and Feldman, in r²SCAN+rVV10 without spin, by our plane-wave PAW DFT code. That relaxed the cell's atoms again at its volume, to 0.003 eV/Å, and found its force constants by perturbation theory, at 300 eV and Γ. They were interpolated to 4×4×4 wavevectors, with the long-ranged forces of the Born charges. A mode's diffusivity sums its couplings to the others by the heat flux, and we gave that sum's delta function a Gaussian's standard deviation of 0.37 meV, which is four spacings of the lower half of the modes. The modes have Bose–Einstein statistics, and the structure is frozen at every temperature. Anharmonicity, the long free paths of sound waves, any electrons' heat and a film's interfaces are left out.", "known_error": "It usually reads low, and it failed its check on changes. For about 35 chalcogenide glasses and films at room temperature, it gave a median of about 0.75 of the measured value, and 0.6 to 1.15 for eight in ten. Most bulk selenides read about 0.7, as did Ge₂Sb₂Te₅, the best-measured film, while one laboratory's films and two Te-rich glasses mostly read high. It followed the changes among bulk Ge–Ga–Se glasses, but among like tellurides it did worse than assuming none. Other temperatures are unchecked, and many such glasses soften or crystallise below 600 K.", "at_300_k_w_per_m_k": 0.112, "along_x_y_and_z_at_300_k_w_per_m_k": [0.0968, 0.117, 0.122], "by_temperature_w_per_m_k": {"100 K": 0.102, "150 K": 0.107, "200 K": 0.11, "250 K": 0.111, "300 K": 0.112, "400 K": 0.113, "500 K": 0.113, "600 K": 0.114}}, "dielectric_response": {"method": "Perturbation theory in r²SCAN+rVV10 by our DFT code, on one shifted k-point, with the ions' part from the harmonic modes at Γ. One soft mode can dominate that part in a cell.", "known_error": "These weren't checked against measurements, and defect levels in a quenched cell's gap can inflate them. In 99 chalcogenide cells the electronic constant was a median 6% above that of a method in VASP, and the static one 9%.", "electronic_dielectric_constant": 6.15, "static_dielectric_constant": 7.49, "mean_born_charges_e": {"Ge": 2.25, "Se": -0.46}}, "run_times": ["r²SCAN+rVV10 relaxation, perturbation theory with a field and Allen–Feldman sums in our DFT code (100 atoms): 1,687 s on 16 vCPUs (AMD EPYC)."]}